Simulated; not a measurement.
{"formula": "MgIn2Ga4", "space_group": "Cmmm", "property": "plasma frequency and Fermi velocity", "method": {"name": "r²SCAN", "program": "The DFT code and BoltzTraP2 26.3.1", "known_error": "In our tests on 28 metals, its plasma frequencies missed the measured ones by 13% in the median and were mostly too high, most of all in the magnets Fe and FeSn, at 1.7 and 2.6 times the measured."}, "notes": ["BoltzTraP2 interpolated the bands from 4641 irreducible k-points. The sums over the Fermi surface are at 300 K, without spin–orbit coupling. The plasma frequency is Drude's, unscreened. All electrons are taken to have one mean free path λ, which isn't calculated. Correlations that make electrons heavier are left out."], "values": {"plasma_frequency_eV": 8.33, "rms_fermi_velocity_1e5_m_per_s": 12.3, "resistivity_times_mean_free_path_1e-16_ohm_m2": 9.21, "lowest_plasma_frequency_eV": 7.12, "highest_plasma_frequency_eV": 8.91, "resistivity_times_mean_free_path_along_best_axis_1e-16_ohm_m2": 8.21, "resistivity_times_mean_free_path_along_worst_axis_1e-16_ohm_m2": 11.8}, "structure": {"cell": {"a": 3.932, "b": 23.292, "c": 3.134}, "sites": [["Mg", "2a", 0, 0, 0], ["In", "4j", 0, 0.3018, 0.5], ["Ga", "4i", 0, 0.1235, 0], ["Ga", "4j", 0, 0.4349, 0.5]], "relaxed_in": "r²SCAN", "starting_structure": "a calculated one from the Alexandria database"}, "ground_state": {"method": "r²SCAN", "program": "dft", "energy_above_hull_meV_per_atom": 86, "magnetic_order": "none"}, "notes_on_the_results": {"notes": ["The plasma frequency is 8.91 eV along c, 8.82 along a and 7.12 along b, with a root mean square of 8.33. On their own k-mesh, these sums have 0.36 states per eV and atom at the Fermi level.", "The resistivity times λ is 8.21 × 10⁻¹⁶ Ω m² along a, 8.40 along c and 11.8 along b, with a harmonic mean of 9.21."]}, "run_times": {"this_property": ["r²SCAN single point with band energies (7 atoms, 320 k-points, bands at 110 k-points): 23 s on 4 vCPUs (AMD EPYC).", "r²SCAN single point with band energies, 9 runs (7 atoms, 320 k-points): from 11 s (bands at 320 k-points) to 33 s (bands at 2,320 k-points) on 16 vCPUs (AMD EPYC), summing to 2.6 min.", "BoltzTraP2, band interpolation and Boltzmann transport, 4 runs (7 atoms): from 15 s (8 bands, 110 irreducible k-points) to 28 s (9 bands, 1,665 irreducible k-points) on 4 vCPUs (Intel Xeon), summing to 80 s.", "BoltzTraP2, band interpolation and Boltzmann transport (7 atoms, 9 bands, 4,641 irreducible k-points): 2.2 min on 32 vCPUs (AMD EPYC).", "Together these used 2.0 vCPU-hours."]}}